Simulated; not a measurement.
{"material": "amorphous Sb₂₇Ge₅Te₅₆S₁₂", "family": "infrared chalcogenide glasses", "design": {"base": "Te", "second": "S", "second_percent": 12, "third": "Ge", "third_percent": 5, "fourth": "Sb", "fourth_percent": 27}, "nominal_atomic_percent": {"Ge": 5.0, "S": 12.0, "Sb": 27.0, "Te": 56.0}, "method": "One cell of this glass, which learned potentials quenched from the melt and DFT then relaxed. One cell's values scatter about the glass's. The melts were cooled under a load, which was chosen to bring six trial glasses near their measured densities. So fast a quench leaves more disorder than a real glass has, and the composition may really crystallise or unmix. VASP then calculated the cells in r²SCAN+rVV10 at one k-point, without spin. A cell counts as relaxed if no force is over 0.15 eV/Å. A learned potential proposes how the ions follow a strain or a field, and directions in which it slides are pinned. That can leave one cell's modulus a fifth too high. The moduli are Voigt's averages, an upper bound. Neighbours are counted within 0.4 Å of the sum of their covalent radii but not across four-membered rings, and their means are over the atoms. The mean bond length averages each kind of bond's median. The formation energy is from the elements' crystals and molecules, whose runs had their own cutoff and k-meshes, with no correction. The electrons' responses are plain r²SCAN's. The spectrum is of independent electrons on a finer mesh, with the empty bands raised by HSE06's shift. Tauc's line is fitted where α is 100,000 to 400,000 per cm. The index is at 1550 nm, from that spectrum alone. The index leaves out the defects' absorption, below the Tauc gap or under 0.25 eV in r²SCAN. A nearly gapless cell's index can be a fifth from the others'.", "check_against_measurements": {"summary": "Against measurements on chalcogenide films and glasses, this method's mean error, and its root-mean-square error in a change, were: density 3% low and 4% (32 cases, and 1 with no value); Young's modulus 14% low and 20% (32 cases); index 7% high and 11% (18 cases); dielectric constant κ 4% high and 24% (8 cases, and 2 with no value); Tauc gap 22% low and 29% (27 cases). Over amorphous materials of all sorts, they were 1% high and 2% for 50 bond lengths, and 1% high and 13% for 53 coordination numbers. Between like materials the Tauc gap did no better than predicting no change. There were too few cases to judge dielectric constant κ. No formation energy or thermal conductivity was compared.", "properties": {"density": {"bar": "met", "least_change_taken_as_resolved": "10%"}, "Young's modulus": {"bar": "missed, with an error in a change of 20%, against a bar of 13% and 44% for predicting no change", "least_change_taken_as_resolved": "22%"}, "refractive index": {"bar": "missed, with an error in a change of 11%, against a bar of 3.5% and 22% for predicting no change", "least_change_taken_as_resolved": "13%"}, "mean bond length": {"bar": "missed, with an error in a change of 2.7% among films, against a bar of 2% and 22% for predicting no change", "least_change_taken_as_resolved": "4%"}, "mean coordination number": {"bar": "missed, with an error in a change of 13% (15% among films), against a bar of 10% and 69% for predicting no change", "least_change_taken_as_resolved": "17%"}}, "failed": {"Tauc gap, between like materials": "an error in a change of 29%, against a bar of 9% and 24% for predicting no change"}}, "atoms_in_the_cell": {"Ge": 5, "S": 12, "Sb": 26, "Te": 55}, "density_g_per_cm3": 5.425, "youngs_modulus_gpa": 20.082, "mean_coordination": 2.551, "mean_bond_length_angstrom": 2.768, "formation_energy_ev_per_atom": -0.018, "refractive_index": 4.592, "tauc_gap_ev": 0.764, "bulk_modulus_gpa": 17.438, "shear_modulus_gpa": 7.676, "hse06_gap_between_levels_at_gamma_ev": 0.522, "failures": ["It gave no response to a field. The electrons didn't reach self-consistency."], "structure_from_the_learned_potential": {"cubic_cell_side_angstrom": 14.764, "positions_angstrom": {"Ge": [[3.501, 0.885, 9.842], [1.463, 13.562, 7.91], [9.903, 14.235, 1.144], [0.322, 10.841, 6.144], [8.374, 10.872, 5.49]], "S": [[13.017, 11.363, 6.813], [1.848, 0.685, 4.216], [1.04, 4.177, 0.097], [4.537, 14.042, 10.993], [3.091, 0.298, 7.711], [3.581, 9.852, 1.237], [5.782, 6.965, 1.513], [9.854, 10.115, 7.012], [1.642, 12.604, 5.896], [1.979, 11.951, 9.369], [1.617, 4.209, 11.269], [1.29, 9.337, 7.448]], "Sb": [[14.029, 2.017, 9.362], [4.72, 11.751, 0.097], [2.246, 12.894, 11.689], [12.176, 12.616, 0.904], [9.054, 12.522, 8.75], [6.402, 4.775, 3.413], [10.876, 5.285, 8.473], [0.946, 7.501, 5.765], [11.567, 14.146, 4.988], [12.363, 2.29, 0.392], [5.011, 11.212, 9.548], [4.691, 10.214, 5.719], [13.993, 5.838, 14.132], [3.152, 2.68, 4.845], [12.404, 5.945, 4.132], [0.316, 1.404, 2.43], [7.892, 7.2, 0.16], [2.257, 5.528, 1.765], [10.914, 14.224, 11.815], [7.272, 14.586, 1.925], [7.125, 12.868, 12.572], [7.722, 8.229, 8.427], [0.179, 5.679, 9.938], [11.866, 9.694, 5.345], [4.061, 7.797, 14.695], [3.889, 5.091, 10.742]], "Te": [[4.798, 5.718, 5.817], [8.784, 5.891, 6.403], [11.376, 8.692, 1.362], [9.917, 1.385, 14.039], [3.523, 7.669, 4.345], [14.034, 13.486, 2.873], [2.226, 5.758, 7.963], [0.118, 7.613, 1.396], [13.744, 14.238, 8.269], [13.389, 1.959, 5.309], [1.099, 7.695, 11.635], [10.978, 3.674, 11.292], [9.502, 0.123, 6.849], [8.126, 14.627, 10.549], [7.65, 10.362, 10.411], [5.033, 2.907, 9.368], [2.164, 0.832, 0.295], [5.394, 0.795, 4.875], [0.757, 4.622, 3.966], [12.367, 8.782, 13.388], [8.031, 3.456, 1.288], [2.176, 12.864, 0.699], [11.269, 3.715, 5.453], [9.762, 7.11, 4.065], [13.385, 14.16, 13.64], [10.835, 1.789, 8.947], [4.46, 4.294, 13.496], [8.842, 9.756, 1.216], [13.373, 3.051, 12.549], [13.847, 9.236, 10.578], [7.156, 2.814, 5.389], [11.701, 5.011, 0.962], [6.909, 8.947, 4.56], [6.223, 12.06, 2.455], [8.392, 4.072, 9.307], [0.023, 9.716, 3.878], [1.328, 1.003, 11.218], [6.142, 0.258, 14.168], [9.733, 12.144, 13.409], [3.643, 10.306, 11.869], [10.498, 7.872, 9.777], [4.292, 3.235, 2.268], [0.395, 3.431, 7.056], [10.565, 1.234, 3.051], [6.992, 6.267, 10.409], [6.594, 12.401, 6.592], [14.162, 11.73, 12.103], [10.111, 7.029, 12.384], [12.766, 7.285, 6.783], [11.492, 11.972, 10.016], [6.266, 8.654, 13.135], [9.966, 11.987, 3.715], [0.082, 10.046, 14.392], [7.233, 4.344, 13.535], [4.696, 8.714, 8.16]]}}, "structure_relaxed_by_dft": {"cubic_cell_side_angstrom": 14.957, "positions_angstrom": {"Ge": [[3.57, 0.816, 10.092], [1.488, 13.813, 8.057], [9.887, 14.446, 1.259], [0.461, 10.99, 6.27], [8.587, 11.07, 5.572]], "S": [[13.36, 11.446, 7.041], [1.736, 0.653, 4.251], [1.057, 4.282, 14.913], [4.544, 13.957, 11.047], [3.11, 0.38, 7.932], [3.61, 10.033, 1.178], [5.868, 7.162, 1.555], [10.094, 10.338, 7.112], [1.729, 12.815, 6.06], [1.89, 12.128, 9.469], [1.743, 4.054, 11.328], [1.511, 9.44, 7.493]], "Sb": [[14.329, 2.125, 9.478], [4.741, 11.922, 0.01], [2.214, 12.929, 11.833], [12.169, 12.872, 0.882], [9.186, 12.897, 8.743], [6.287, 4.542, 3.177], [11.082, 5.685, 8.568], [1.16, 7.626, 5.804], [11.655, 14.398, 5.144], [12.448, 2.219, 0.571], [4.958, 11.302, 9.601], [4.859, 10.388, 5.698], [14.086, 5.778, 14.456], [3.12, 2.626, 4.754], [12.558, 5.959, 4.406], [0.206, 1.413, 2.48], [7.961, 7.483, 0.19], [2.341, 5.565, 1.659], [10.87, 14.214, 11.999], [7.182, 14.792, 1.864], [7.047, 13.154, 12.552], [7.791, 8.513, 8.476], [0.373, 5.661, 10.062], [12.129, 9.876, 5.528], [4.179, 7.966, 14.869], [4.012, 4.966, 10.803]], "Te": [[4.965, 5.68, 5.408], [9.002, 6.004, 6.552], [11.554, 8.72, 1.385], [9.88, 1.5, 14.332], [3.63, 7.883, 4.234], [14.056, 13.678, 2.826], [2.357, 5.753, 8.061], [0.111, 7.612, 1.553], [13.977, 14.559, 8.378], [13.504, 2.068, 5.304], [1.037, 7.517, 12.132], [11.215, 4.004, 11.609], [9.743, 0.343, 7.072], [8.059, 14.889, 10.51], [7.632, 10.596, 10.454], [5.328, 2.68, 9.752], [1.926, 0.716, 0.246], [5.371, 0.698, 4.94], [0.864, 4.644, 3.859], [12.419, 9.194, 13.686], [8.213, 3.406, 0.865], [2.161, 12.964, 0.727], [11.319, 3.78, 5.719], [9.999, 7.27, 4.241], [13.374, 14.195, 13.642], [11.344, 2.035, 9.55], [4.51, 4.352, 13.631], [9.026, 9.867, 1.41], [13.561, 3.111, 12.924], [14.267, 9.145, 10.775], [7.027, 2.828, 5.384], [11.903, 4.879, 1.272], [7.126, 9.122, 4.629], [6.336, 12.166, 2.344], [8.661, 4.261, 9.508], [0.218, 9.873, 3.984], [1.485, 0.902, 11.613], [6.045, 0.248, 14.273], [9.521, 12.32, 13.674], [3.583, 10.28, 11.858], [10.654, 8.212, 10.022], [4.181, 2.984, 2.071], [0.287, 3.498, 7.046], [10.605, 1.261, 3.166], [7.073, 6.381, 10.387], [6.752, 12.591, 6.592], [14.365, 11.616, 12.254], [10.228, 7.403, 12.626], [13.061, 7.473, 6.945], [11.588, 12.23, 10.159], [6.334, 8.879, 13.286], [10.191, 12.166, 3.798], [0.2, 9.902, 14.644], [7.262, 4.603, 13.497], [4.852, 8.777, 8.088]]}}, "run_times": ["melt and quench on a learned NEP in LAMMPS, and an anneal on PET-MAD-S 1.6, 6 runs (98 to 102 atoms): 839 to 1,278 s each on 4 vCPUs (AMD EPYC, Intel Xeon).", "r²SCAN+rVV10 relaxation in VASP, 6 runs (98 to 102 atoms): 740 to 1,997 s each on 16 vCPUs (AMD EPYC, Intel Xeon).", "r²SCAN response to a field in VASP, 2 runs (98 to 102 atoms): 2,715 to 3,715 s each on 16 vCPUs (Intel Xeon).", "r²SCAN+rVV10 force constants in VASP, 2 runs (98 to 102 atoms): 660 to 1,075 s each on 16 vCPUs (AMD EPYC).", "r²SCAN+rVV10 elastic constants in VASP, 6 runs (98 to 102 atoms): 1,217 to 2,057 s each on 16 vCPUs (AMD EPYC, Intel Xeon).", "HSE06 levels in VASP, 4 runs (98 to 102 atoms): 179 to 426 s each on 16 vCPUs (AMD EPYC, Intel Xeon).", "r²SCAN optical spectrum in VASP, 4 runs (98 to 102 atoms): 563 to 1,121 s each on 16 vCPUs (AMD EPYC, Intel Xeon).", "r²SCAN response to a field in VASP, with no result, 2 runs: 86 to 11,153 s each on 16 vCPUs (AMD EPYC, Intel Xeon)."]}